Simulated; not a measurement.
{"formula": "V2MnAl", "space_group": "Immm", "property": "Bader charges", "method": {"name": "r²SCAN, with Bader's analysis of the density", "program": "our DFT code", "known_error": "In our tests on over 100 crystals, our DFT code's and VASP's mean charges of an element differed by 0.01 e in the median, and by about 0.3 e at most, in perchlorates, where our DFT code's match a calculation with all the electrons."}, "notes": ["A Bader charge is not an oxidation state: in a salt it's usually smaller, and in an alloy it also counts how the atoms share the space.", "Our own script averages the atoms' charges, and gives any maximum of the density on a bond between two like atoms of a non-metal or metalloid to those atoms.", "Electrons between the atoms, as in an electride, count as an atom's unless the density has a maximum there.", "The remaining notes are on the crystal's structure and ground state.", "r²SCAN can give a metal moments that are too large, or that the real one lacks, and can choose the wrong order."], "structure": {"cell": {"a": 3.06, "b": 4.208, "c": 8.484}, "sites": [["V", "4i", 0, 0, 0.2386], ["Mn", "2b", 0, 0.5, 0.5], ["Al", "2d", 0.5, 0, 0.5]], "relaxed_in": "r²SCAN", "starting_structure": "a calculated one from the Alexandria database"}, "values": {"mean_charges_e": {"V": 0.33, "Mn": -0.91, "Al": 0.25}, "mean_basin_volumes_Å3": {"V": 12.7, "Mn": 16.4, "Al": 12.8}}, "ground_state": {"method": "r²SCAN", "program": "our DFT code", "energy_above_hull_meV_per_atom": 53, "magnetic_order": "antiferromagnetic"}, "run_times": {"this_property": ["Our DFT code, r²SCAN single point with Bader charges (8 atoms, 800 k-points, spin-polarised): 24 s on 16 vCPUs (AMD EPYC)."]}}